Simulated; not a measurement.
{"material": "HfO2 with Gd on 12.5% of the cation sites and compensating vacancies on 3.12% of the O sites, as a (111) film at 0% biaxial strain", "wanted": "its permittivity, stiffness and piezoelectric constants", "series": ["HfO2 with 2n Gd on cation sites and n anion vacancies, in a cell of 32 formula units, as a (111) film at 0% strain: the number n changes", "Fluorite oxides with 4 Gd on cation sites and 2 anion vacancies, in a cell of 32 formula units, as a (111) film at 0% strain: the host changes", "HfO2 with 4 X on cation sites and 2 anion vacancies, in a cell of 32 formula units, as a (111) film at 0% strain: the element X changes", "HfO2 with 4 Gd on cation sites and 2 anion vacancies, in a cell of 32 formula units, as a (111) film: the strain changes"], "method": "Plane-wave PAW DFT in our DFT code, at 0 K, in a neutral periodic cell of 32 formula units, Hf28Gd4O62, with a smooth cutoff centred at 570 eV (510 in HSE06). Structures were searched with the learned potential PET-MAD, and relaxed on the forces of r²SCAN+rVV10. The cations are in one fixed quasi-random arrangement. Vacancies and guest anions are on the lowest sites that a search of each stress-free phase found. The search for the tetragonal phase leans against forms in which Hf and Zr lose their eighth bond, so such a form can lie lower. The film is a bulk cell with no surfaces, whose plane is held at this strain from the same composition's stress-free polar phase (positive is tensile). It can stretch and shear out of that plane. The other phases are clamped to that plane, each in the lowest of the orientations that fit it best. One that wasn't found may last in an orientation that fits less well. The 4f shell of Gd is held in the core. Values in r²SCAN, PBEsol and LDA are each relaxed again in that functional, on its own lattice. Gaps are between the last filled and the first empty level on four k-points that include Γ, after a search for lower electronic states, and HSE06's are on the r²SCAN+rVV10 structures. Optical permittivities and Born charges are by perturbation theory, on k-points that our DFT code refines. The ions' harmonic response, the stiffness and the Berry phases are by finite differences on the k-point (¼, ¼, ¼).", "definitions": "Permittivities are relative and at fixed strain, stiffnesses are at fixed field, and piezoelectric constants are the proper ones. All are those of one domain, with no part from moving walls, hopping defects or a change of phase. Axes 1, 2 and 3 are x, y and z, which lie along or near each cell's a, b and c. In the polar phase a is the long axis, and c points along the polarisation as counted from the fluorite structure. The tetragonal phase has a cell like the fluorite's, and its fourfold axis is that of its largest shift, which is usually a. d33f is along the normal of the film, with the plane across it clamped. A mean is a third of the trace. Stiffnesses are the slopes of the stress in the strained state, and C13 is that of σ3. The effective polar frequency is that at which one vibration with all the Born charges' strength would give the ions' part of the permittivity. The shifts are means along axis 3, for a field or a strain along it, and linearity is tested only there. Coordinations are Hoppe's effective ones.", "known_errors": ["Mean errors of r²SCAN+rVV10 against measurements at room temperature, with marks that were set beforehand: monoclinic and polar fluorites' static permittivity, 17% on 4 values (mark 25%); bulk yttria-stabilised zirconia's static permittivity, 21% on 4 values (mark 20%) and 44% on 1 change with doping, which misses; doped tetragonal and cubic films' static permittivity, 41% on 6 values (mark 25%), which misses; yttria-stabilised zirconia's optical permittivity, 9% on 1 value (mark 10%).", "For HfO2 and its alloys alone, the sizes were off by these amounts: static permittivity −31 to +145% (8 values).", "For ZrO2 and its alloys alone, the sizes were off by these amounts: static permittivity −11 to +27% (6 values); optical permittivity +9% (1 value).", "Laboratories differ by up to about half on these permittivities. Stiffnesses, piezoelectric constants, strained films and uncompensated vacancies weren't checked against measurements.", "Against denser k-meshes, in one or two doped cells, the semilocal permittivities, stiffnesses and e33 moved by 0.2% at most, and the shears' e by under 2%, but the one k-point splits tetragonal HfO2's two equal principal values by up to 6%.", "In 16 polar cells VASP, along our DFT code's patterns of shifts, differed on average by 2.9% in the ions' part of ε33, 3.7% in e33 and 0.6% in C33.", "In 3 doped hafnias, the standard deviation between two or three quasi-random arrangements was 0 to 2% in the monoclinic phase's mean static permittivity, 1 to 5% in the polar one's, 18 to 39% in the tetragonal one's and 7 to 43% in e33.", "In 5 doped zirconias, the standard deviation between two or three quasi-random arrangements was 0 to 1% in the monoclinic phase's mean static permittivity, 1 to 10% in the polar one's, 2 to 7% in the tetragonal one's and 3 to 32% in e33."], "doubts": ["Some of these results are doubtful; see the notes after them."], "phases": {"polar orthorhombic (Pca2₁)": {"mean_static_permittivity": {"r²SCAN+rVV10": 22.2, "r²SCAN": 22.5, "PBEsol": 23.8, "LDA": 22.7}, "static_permittivity_normal_to_the_film": {"r²SCAN+rVV10": 21.6, "r²SCAN": 22.1, "PBEsol": 23.1, "LDA": 22.4}, "static_permittivity_11_22_33": {"r²SCAN+rVV10": [19.4, 22.6, 24.6], "r²SCAN": [19.7, 23.4, 24.6], "PBEsol": [20.7, 24.4, 26.3], "LDA": [20.0, 23.4, 24.8]}, "mean_optical_permittivity": {"r²SCAN+rVV10": 4.62, "r²SCAN": 4.59, "PBEsol": 5.0, "LDA": 5.03}, "e33_C_per_m2": {"r²SCAN+rVV10": -0.75, "r²SCAN": -0.72, "PBEsol": -0.64, "LDA": -0.81}, "e31_C_per_m2": {"r²SCAN+rVV10": -0.23, "r²SCAN": -0.71, "PBEsol": -0.08, "LDA": 0.05}, "e32_C_per_m2": {"r²SCAN+rVV10": -1.03, "r²SCAN": -1.03, "PBEsol": -0.95, "LDA": -0.95}, "e15_C_per_m2": {"r²SCAN+rVV10": 0.23, "r²SCAN": 0.07, "PBEsol": 0.26, "LDA": 0.31}, "e24_C_per_m2": {"r²SCAN+rVV10": 0.66, "r²SCAN": 0.63, "PBEsol": 0.7, "LDA": 0.78}, "d33f_pm_per_V": {"r²SCAN+rVV10": -0.74, "r²SCAN": -1.0, "PBEsol": -0.58, "LDA": 0.26}, "C11_C22_C33_GPa": {"r²SCAN+rVV10": [337, 381, 383], "r²SCAN": [328, 377, 381], "PBEsol": [320, 366, 368], "LDA": [354, 389, 390]}, "C23_C13_C12_GPa": {"r²SCAN+rVV10": [132, 114, 146], "r²SCAN": [130, 108, 137], "PBEsol": [129, 111, 140], "LDA": [140, 129, 156]}, "C44_C55_C66_GPa": {"r²SCAN+rVV10": [80, 59, 105], "r²SCAN": [79, 60, 102], "PBEsol": [74, 53, 99], "LDA": [76, 65, 104]}, "gap_eV": {"r²SCAN+rVV10": 4.23, "r²SCAN": 4.29, "PBEsol": 3.81, "LDA": 3.8, "HSE06": 5.38}, "lattice_constants_A": {"r²SCAN+rVV10": [5.25, 5.074, 5.125], "r²SCAN": [5.266, 5.087, 5.138], "PBEsol": [5.244, 5.072, 5.121], "LDA": [5.194, 5.03, 5.079]}, "what_explains_them_in_r²SCAN+rVV10": {"angles_deg": [89.8, 90.0, 90.0], "volume_per_cation_site_A3": 34.12, "density_g_per_cm3": 10.065, "by_element": {"Gd": {"coordination": 6.8, "bond_A": 2.319, "bader_charge_e": 2.21, "mean_born_charge_e": 4.0, "shift_against_O_pm_per_MV_per_cm": 1.02, "shift_against_O_pm_per_percent_of_strain": -1.28}, "Hf": {"coordination": 6.5, "bond_A": 2.126, "bader_charge_e": 2.72, "mean_born_charge_e": 5.14, "shift_against_O_pm_per_MV_per_cm": 0.88, "shift_against_O_pm_per_percent_of_strain": -0.59}, "O": {"coordination": 3.3, "bond_A": 2.139, "bader_charge_e": -1.37, "mean_born_charge_e": -2.58}}, "mean_stress_in_the_plane_GPa": 0.6, "anions'_mean_polar_shift_A": 0.243, "vacancies'_and_guest_anions'_sites": [{"what": "anion vacancy", "bonded_sites": ["Gd", "Hf", "Hf"], "nearest_dopant_A": 2.0, "nearest_vacancy_A": 5.8}, {"what": "anion vacancy", "bonded_sites": ["Hf", "Hf", "Hf"], "nearest_dopant_A": 3.5, "nearest_vacancy_A": 5.8}], "effective_polar_frequency_per_cm": 288, "ions'_part_of_the_permittivity_33": {"linear": 20.1, "between fields of ±1 MV/cm": 20.0}, "with_the_ions_clamped": {"e33_C_per_m2": 0.5, "C33_GPa": 428}, "ions'_part_of_e33_C_per_m2": {"linear": -1.25, "between strains of ±0.5%": -1.25}}}, "tetragonal (P4₂/nmc)": {"orientation": "It has its fourfold axis at about 55° to the film's normal.", "mean_static_permittivity": {"r²SCAN+rVV10": 35.0, "r²SCAN": 35.7, "PBEsol": 33.9, "LDA": 31.6}, "static_permittivity_normal_to_the_film": {"r²SCAN+rVV10": 30.3, "r²SCAN": 31.8, "PBEsol": 27.8, "LDA": 27.2}, "static_permittivity's_principal_values": {"r²SCAN+rVV10": [27.8, 34.5, 42.6], "r²SCAN": [28.3, 31.7, 47.1], "PBEsol": [27.4, 30.2, 44.1], "LDA": [26.9, 29.8, 38.2]}, "mean_optical_permittivity": {"r²SCAN+rVV10": 4.66, "r²SCAN": 4.64, "PBEsol": 5.06, "LDA": 5.08}, "gap_eV": {"r²SCAN+rVV10": 4.82, "r²SCAN": 4.82, "PBEsol": 4.29, "LDA": 4.28, "HSE06": 6.0}, "lattice_constants_A": {"r²SCAN+rVV10": [5.133, 5.129, 5.121], "r²SCAN": [5.152, 5.143, 5.13], "PBEsol": [5.126, 5.125, 5.117], "LDA": [5.075, 5.077, 5.084]}, "share_of_Hf_and_Zr_with_eight_bonds_of_those_that_vacancies_allow": {"r²SCAN+rVV10": 0.57, "r²SCAN": 0.52, "PBEsol": 0.52, "LDA": 0.57}, "what_explains_them_in_r²SCAN+rVV10": {"angles_deg": [89.3, 91.4, 90.7], "volume_per_cation_site_A3": 33.69, "density_g_per_cm3": 10.194, "by_element": {"Gd": {"coordination": 7.7, "bond_A": 2.361, "bader_charge_e": 2.22, "mean_born_charge_e": 4.02, "shift_against_O_pm_per_MV_per_cm": 1.51}, "Hf": {"coordination": 6.7, "bond_A": 2.138, "bader_charge_e": 2.73, "mean_born_charge_e": 5.21, "shift_against_O_pm_per_MV_per_cm": 1.42}, "O": {"coordination": 3.4, "bond_A": 2.157, "bader_charge_e": -1.38, "mean_born_charge_e": -2.61}}, "mean_stress_in_the_plane_GPa": 1.0, "anions'_mean_tetragonal_shift_along_a_b_c_A": [0.12, 0.14, 0.09], "vacancies'_and_guest_anions'_sites": [{"what": "anion vacancy", "bonded_sites": ["Hf", "Hf", "Hf", "Hf"], "nearest_dopant_A": 4.1, "nearest_vacancy_A": 6.3}, {"what": "anion vacancy", "bonded_sites": ["Hf", "Hf", "Hf", "Hf"], "nearest_dopant_A": 4.1, "nearest_vacancy_A": 6.3}], "effective_polar_frequency_per_cm": 220, "ions'_part_of_the_permittivity_33": {"linear": 31.3, "between fields of ±1 MV/cm": 34.6}}}, "monoclinic (P2₁/c)": {"not_found": "It relaxed to a structure nearer to the tetragonal phase. It ended 0.41 Å rms from the pure tetragonal phase, with 3 atoms over 0.7 Å from its sites, and 48% of the way to the monoclinic phase."}}, "r²SCAN+rVV10_structure_of_the_polar_phase": {"cell_A": [[10.499, 0.017, 0.012], [-0.012, 10.147, 0.012], [-0.012, 0.017, 10.249]], "fractional_positions": {"Gd": "0.9861 0.9978 0.0004; 0.7620 0.4845 0.7319; 0.5000 0.4898 0.4995; 0.5129 0.2534 0.2479", "Hf": "0.9838 0.9903 0.5060; 0.0158 0.7561 0.7535; 0.0187 0.7574 0.2488; 0.9809 0.4930 0.9978; 0.9919 0.4943 0.4934; 0.0177 0.2587 0.7511; 0.0205 0.2619 0.2513; 0.7647 0.9898 0.7493; 0.7640 0.9920 0.2610; 0.7399 0.7712 0.0188; 0.7358 0.7572 0.5003; 0.7688 0.4912 0.2478; 0.7341 0.2607 0.9989; 0.7601 0.2525 0.4839; 0.4801 0.9925 0.9989; 0.4763 0.9752 0.4835; 0.4968 0.7670 0.7468; 0.5120 0.7528 0.2423; 0.4823 0.4943 0.0065; 0.5087 0.2609 0.7682; 0.2605 0.9956 0.7494; 0.2608 0.9908 0.2485; 0.2321 0.7568 0.9984; 0.2282 0.7547 0.5031; 0.2688 0.4915 0.7506; 0.2661 0.4908 0.2524; 0.2313 0.2657 0.0062; 0.2384 0.2599 0.5040", "O": "0.8557 0.8492 0.8756; 0.8801 0.8485 0.6279; 0.8658 0.8589 0.3817; 0.8748 0.8538 0.1388; 0.9252 0.5962 0.8234; 0.8238 0.5855 0.5418; 0.9366 0.5905 0.3106; 0.8138 0.5945 0.0642; 0.8722 0.3450 0.8752; 0.8968 0.3533 0.6151; 0.8792 0.3596 0.3683; 0.8846 0.3615 0.1236; 0.9282 0.0904 0.8067; 0.8167 0.0853 0.5776; 0.9217 0.1037 0.3391; 0.8082 0.1061 0.0987; 0.6132 0.8636 0.8751; 0.6218 0.9081 0.6210; 0.6112 0.8722 0.3750; 0.6309 0.9042 0.1286; 0.6084 0.6482 0.6313; 0.6777 0.6508 0.3288; 0.5728 0.6626 0.0684; 0.6101 0.3964 0.8741; 0.6323 0.3231 0.6177; 0.6439 0.3847 0.3702; 0.6367 0.4001 0.1171; 0.6771 0.1490 0.8239; 0.6604 0.1231 0.3702; 0.5643 0.1614 0.0500; 0.3585 0.8619 0.8733; 0.3762 0.8568 0.6210; 0.3625 0.8453 0.3759; 0.3839 0.8565 0.1227; 0.4391 0.5978 0.8317; 0.3253 0.6035 0.5858; 0.4320 0.5885 0.3085; 0.3177 0.5966 0.0736; 0.3662 0.3603 0.8800; 0.3837 0.3508 0.6365; 0.3615 0.3573 0.3799; 0.3730 0.3635 0.1224; 0.4316 0.0857 0.8193; 0.3407 0.0989 0.5736; 0.4244 0.0710 0.3203; 0.3180 0.0931 0.0731; 0.1189 0.8879 0.8672; 0.1326 0.8953 0.6225; 0.1121 0.8951 0.3749; 0.1389 0.8849 0.1279; 0.1814 0.6541 0.8232; 0.0674 0.6584 0.5765; 0.1796 0.6554 0.3299; 0.0637 0.6623 0.0686; 0.1172 0.3948 0.8761; 0.1397 0.3961 0.6254; 0.1211 0.3920 0.3756; 0.1302 0.4047 0.1269; 0.1807 0.1575 0.8298; 0.0773 0.1537 0.5773; 0.1814 0.1563 0.3270; 0.0750 0.1710 0.0840"}}, "notes_on_the_results": {"doubts": ["In every method the tetragonal cell has distorted with the cell's own period, and only 52 to 57% of the Hf and Zr that could have eight bonds keep them. That can halve its permittivity."]}, "run_times": ["one phase's search with PET-MAD, and its r²SCAN+rVV10 relaxations in our DFT code, 3 runs (94 atoms): 1,795 to 2,089 s each on 4 vCPUs (AMD EPYC).", "one phase's search with PET-MAD, and its r²SCAN+rVV10 relaxations in our DFT code, 3 runs (94 atoms): 2,365 to 3,696 s each on 8 vCPUs (AMD EPYC).", "one phase's r²SCAN+rVV10 relaxations in our DFT code as a clamped film, with starts and steps from PET-MAD, 3 runs (94 atoms): 211 to 413 s each on 8 vCPUs (AMD EPYC, Intel Xeon).", "r²SCAN+rVV10 relaxations and responses to fields and strains, for 2 phases, in our DFT code (94 atoms): 10,098 s on 16 vCPUs (Intel Xeon).", "the phases relaxed again in r²SCAN, in our DFT code, with steps from PET-MAD (94 atoms): 304 s on 8 vCPUs (Intel Xeon).", "r²SCAN relaxations and responses to fields and strains, for 2 phases, in our DFT code (94 atoms): 1,587 s on 16 vCPUs (AMD EPYC).", "the phases relaxed again in PBEsol, in our DFT code, with steps from PET-MAD (94 atoms): 120 s on 8 vCPUs (AMD EPYC).", "PBEsol relaxations and responses to fields and strains, for 2 phases, in our DFT code (94 atoms): 1,190 s on 16 vCPUs (AMD EPYC).", "the phases relaxed again in LDA, in our DFT code, with steps from PET-MAD (94 atoms): 328 s on 8 vCPUs (Intel Xeon).", "LDA relaxations and responses to fields and strains, for 2 phases, in our DFT code (94 atoms): 1,519 s on 16 vCPUs (Intel Xeon).", "HSE06 single points in our DFT code, with a search for lower electronic states (94 atoms): 24 s on one H100."]}